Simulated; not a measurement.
{"formula": "ZnAs2", "space_group": "I4_122", "property": "band gap under pressure", "method": {"name": "r²SCAN, from cells of slightly less and more volume with the shape and atoms relaxed, at 0 K", "program": "dft", "known_error": "In our tests of r²SCAN on nine mostly stiff crystals without moments, the gap's dE/d ln V was on average 1.0 eV from the measured one and its dE/dP 7 meV per GPa, though a soft crystal's error per GPa can be many times that."}, "structure": {"cell": {"a": 7.655, "c": 4.396}, "sites": [["Zn", "4a", 0, 0, 0], ["As", "8f", 0.4504, 0.25, 0.125]], "relaxed_in": "r²SCAN", "starting_structure": "a calculated one from the Alexandria database"}, "values": {"gap_slope_with_pressure_meV_per_GPa": 28.5, "gap_slope_with_log_volume_eV": -1.53, "least_direct_gap_slope_with_log_volume_eV": -3.42, "hydrostatic_bulk_modulus_GPa": 53.6}, "measured": ["Measured on ZnAs2 (P21/c): bulk modulus 56 GPa."], "ground_state": {"method": "r²SCAN", "program": "dft", "energy_above_hull_meV_per_atom": 82, "band_gap_eV": 0.71, "magnetic_order": "none"}, "notes_on_the_results": {"notes": ["With 2% less and more volume (steps of 0.02 in ln V), and the shape and atoms relaxed, the pressure changes by +1.12 and −1.03 GPa, which is a bulk modulus of 53.6 GPa. Each 1% of volume changes a by 0.37% and c by 0.26%.", "The r²SCAN gap changes by +30 meV when squeezed and by −31 meV when stretched, so dE/d ln V is −1.53 eV and dE/dP is 28.5 meV per GPa.", "The least direct gap changes by +68 meV when squeezed and by −68 meV when stretched, so its dE/d ln V is −3.42 eV and its dE/dP is 63.8 meV per GPa.", "The remaining notes are on the crystal's structure and ground state.", "The crystal lies 82 meV per atom above another structure of this formula, a measured one (COD 2106677) in space group P2_1/c.", "At its size, the gap in r²SCAN is typically 20 to 40% too narrow, by our tests, and can be under half the real one."]}, "run_times": {"this_property": ["r²SCAN relaxation in a fixed cell, 5 runs (6 atoms, 320 k-points): from 14 s (2 steps) to 19 s (3 steps) on 4 vCPUs (AMD EPYC), summing to 84 s.", "r²SCAN single point with band energies, 3 runs (6 atoms, 160 k-points, bands at 35 k-points): 9 s each on 4 vCPUs (AMD EPYC), summing to 27 s.", "Together these used 7.4 vCPU-minutes."]}}